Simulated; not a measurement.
{"material": "amorphous SiO₂/largely crystalline HfO₂ with an oxide layer of 75% Na and 25% Sn", "family": "dipole layers between amorphous silica and largely crystalline hafnia", "design": {"dopant": "Sn", "codopant": "Na", "share": 75}, "added_cations_1e14_per_cm2": {"Na": 5.44, "Sn": 1.81}, "method": "Learned potentials made this structure. NEP89 quenched the two films, and PET-MAD relaxed them, and then, with every mass set to 25 u, melted the middle of the stack at 5000 K, held it at 3200 K for 4.5 ps, cooled it to 1400 K in 9 ps and then to 100 K, and relaxed it. r²SCAN at 500 eV (PAW, Γ point, dipole correction) then relaxed it for up to 12 steps, towards 0.12 eV/Å. Atoms tagged 0 stayed where the potentials put them, and those tagged 2 moved as one body. The undoped stacks' and crystalline oxides' values were calculated beforehand in the DFT code, with the same PAW files. A threshold shift is the vacuum step of a blank, which is the same stack with a layer of HfO₂, less this stack's.", "check_against_measurements": "This method missed its check: for six elements, differences between mean shifts were 0.32 V off, where 0.25 was allowed and predicting no change gives 0.44. That supports a large change's direction, and not its size. The other quantities are unchecked. No measured shift was compared for Na. No measured shift was compared for Sn.", "limits": "There is no silicon channel, gate metal or fixed charge, and the layer was put at the interface by hand. The potentials have no explicit long-range electrostatics. PET-MAD's energies favour large dipoles more than r²SCAN's do, so it probably exaggerates differences between layers. The slab's free faces can set its gap. The melt's height is fixed by an assumed volume for each oxide, which the added thickness mostly repeats.", "note": "This is one small glass. Its step scatters from glass to glass by 0.6 to 1.2 V, depending on the layer, so only the mean of many is a prediction. A state's shares are as the DFT code divides it among the atoms, and another division would give other shares.", "zero_of_the_shifts": "The blank only adds HfO₂ to HfO₂, which should shift nothing, yet its vacuum step lies 0.26 ± 0.05 V from that of the stack with no layer, for an unknown cause. So the zero of these shifts is unsure by about that much, and those from the blank were mostly more negative than the measured ones.", "threshold_shift_of_all_cells_V": {"mean": -1.238, "standard_error": 0.077, "cells": 121, "mean_from_the_stack_with_no_layer": -0.966}, "r2SCAN": {"vacuum_step_hafnia_less_silica_eV": -0.057, "slab_gap_eV": 2.497, "highest_filled_state_shares": {"Si": 0.01, "O": 0.94, "Hf": 0.04, "Na": 0.01, "Sn": 0.0}, "lowest_empty_state_shares": {"Si": 0.04, "O": 0.57, "Hf": 0.05, "Na": 0.01, "Sn": 0.33}, "threshold_shift_V": -1.637, "largest_force_left_eV_per_angstrom": 0.118, "dopants": {"Na": {"effective_coordination_number": 3.13, "oxygen_bond_angstrom": 2.308, "share_of_its_oxygens_on_Si": 0.7, "share_of_its_oxygens_on_Hf": 0.4}, "Sn": {"effective_coordination_number": 4.82, "oxygen_bond_angstrom": 2.003, "share_of_its_oxygens_on_Si": 0.6, "share_of_its_oxygens_on_Hf": 0.5}}, "Si_O_Si_bridges": 40, "oxygens_on_one_Si": 16, "O_O_bonds": 0}, "structure_from_the_learned_potentials": {"cell_angstrom": [10.5, 10.5, 29.0], "elements": "Si O O O O O Si O O O O O Si Si O Si O O O Si O O O Si O Si Si Si O O Si Si O Si Si Si O O O Si Si O Si O O Si O O O O O Si O Si O O O O Si O Si O Si O O O O O O O O O O O O O O O Hf Hf O O O O O Hf Hf Hf Hf O O O O O O O Hf O Hf Hf O Hf O Hf Hf O O O O O Hf O O O O O O Hf O O O Hf O O Hf Hf O Hf O O Hf O Hf Hf O Hf O O O O O O Hf Hf Na Sn Na O O O Sn O Na O O Na Na Na O", "tags": "110111110011111110000100100001110110001000001000001010101010001011100111111222121221212111212211212222212221112112122112121111122212212211122211111111111111111", "positions_angstrom": [[0.474, 1.553, 11.868], [9.36, 2.752, 15.307], [5.498, 1.942, 8.035], [5.568, 6.288, 10.598], [7.121, 0.627, 11.992], [3.5, 7.777, 10.216], [2.405, 6.665, 9.7], [10.437, 5.113, 16.08], [8.62, 5.064, 6.935], [3.021, 6.167, 8.241], [3.545, 0.181, 12.581], [6.677, 4.096, 11.404], [5.05, 7.827, 10.651], [7.353, 10.346, 13.329], [3.183, 7.485, 13.27], [6.027, 3.454, 12.772], [1.219, 7.243, 17.292], [2.45, 4.68, 6.032], [6.457, 4.384, 8.264], [3.416, 8.642, 6.496], [3.221, 0.674, 7.675], [8.025, 5.729, 9.652], [1.993, 8.897, 7.292], [6.089, 3.212, 7.212], [8.526, 3.742, 17.601], [8.752, 9.887, 7.557], [2.376, 6.126, 6.726], [6.188, 8.374, 8.047], [5.011, 3.895, 6.209], [3.904, 1.464, 10.141], [8.762, 2.227, 13.886], [3.531, 1.575, 11.78], [9.232, 0.253, 6.257], [7.005, 5.632, 10.983], [9.838, 3.705, 16.525], [0.744, 7.982, 7.818], [3.233, 3.182, 8.027], [9.786, 8.64, 7.729], [1.044, 7.57, 9.353], [7.53, 5.58, 8.051], [8.826, 3.444, 6.836], [0.48, 1.343, 7.875], [0.002, 1.269, 6.315], [3.533, 9.895, 5.465], [7.3, 2.946, 13.643], [3.462, 3.5, 6.428], [7.404, 2.807, 6.365], [4.726, 8.61, 7.429], [8.807, 0.345, 8.876], [3.287, 2.171, 5.521], [5.944, 7.338, 14.28], [3.953, 1.818, 8.576], [8.456, 6.587, 14.713], [2.821, 0.724, 6.068], [9.948, 2.508, 12.785], [9.991, 2.781, 5.908], [5.32, 8.596, 11.99], [9.069, 2.975, 8.378], [2.506, 7.363, 14.742], [6.768, 6.92, 7.629], [9.789, 1.638, 8.935], [0.836, 6.633, 6.888], [7.515, 7.307, 13.649], [7.237, 9.408, 7.383], [2.033, 2.249, 11.906], [10.41, 2.039, 10.349], [8.528, 0.661, 14.174], [3.229, 7.18, 5.815], [1.272, 0.677, 5.554], [4.74, 2.525, 12.35], [3.58, 3.986, 17.602], [6.042, 8.654, 9.609], [0.406, 2.976, 17.47], [8.91, 5.428, 19.879], [8.739, 2.21, 19.892], [10.082, 5.381, 23.485], [2.025, 5.387, 23.524], [7.593, 3.639, 21.716], [4.608, 3.625, 19.264], [0.877, 0.131, 23.105], [7.926, 8.804, 13.257], [10.12, 3.63, 21.528], [2.026, 8.88, 23.525], [7.343, 0.252, 16.816], [4.827, 5.393, 23.466], [0.379, 10.467, 19.425], [3.458, 8.885, 21.99], [10.389, 3.364, 19.433], [2.444, 5.563, 17.855], [6.848, 10.45, 19.238], [4.828, 1.892, 23.468], [0.936, 5.243, 19.168], [10.119, 7.133, 21.529], [4.868, 7.137, 21.508], [0.961, 1.826, 19.854], [9.363, 0.316, 18.221], [8.71, 5.388, 22.012], [5.222, 4.576, 13.658], [8.71, 1.888, 22.012], [0.878, 7.133, 23.107], [7.596, 7.14, 21.717], [6.118, 0.141, 23.1], [4.827, 8.89, 23.464], [2.666, 8.94, 17.76], [0.879, 3.632, 23.107], [2.339, 0.133, 21.707], [4.867, 3.636, 21.512], [3.998, 8.897, 19.78], [7.62, 6.418, 12.244], [3.536, 5.457, 19.795], [6.12, 3.64, 23.1], [1.33, 8.588, 19.514], [9.29, 8.885, 16.266], [7.267, 5.39, 23.529], [3.762, 1.893, 19.913], [2.342, 3.636, 21.71], [10.083, 8.889, 23.484], [8.102, 9.144, 17.868], [3.182, 5.975, 15.438], [2.029, 1.882, 23.524], [5.952, 10.236, 14.239], [6.12, 7.14, 23.097], [5.824, 2.257, 18.407], [6.355, 5.231, 16.647], [5.001, 7.048, 19.419], [7.586, 5.57, 18.242], [1.406, 10.396, 17.675], [3.459, 1.885, 21.993], [7.27, 1.892, 23.535], [7.592, 0.142, 21.718], [7.708, 1.583, 18.239], [7.267, 8.892, 23.53], [3.458, 5.388, 21.992], [4.916, 0.29, 19.332], [2.339, 7.136, 21.705], [8.71, 8.891, 22.011], [9.165, 8.766, 19.732], [0.922, 7.327, 14.479], [6.679, 7.574, 18.444], [4.866, 0.138, 21.511], [10.087, 1.882, 23.481], [10.118, 0.129, 21.525], [10.405, 7.086, 19.388], [4.393, 9.196, 13.599], [3.209, 5.133, 12.484], [5.198, 5.758, 15.248], [10.225, 0.399, 16.039], [0.48, 0.032, 12.121], [9.081, 6.899, 17.791], [3.813, 7.063, 17.816], [10.024, 7.086, 15.907], [4.206, 10.238, 17.592], [0.996, 8.462, 12.226], [3.122, 8.705, 15.476], [6.045, 5.176, 19.445], [5.354, 0.924, 16.071], [0.019, 4.475, 10.544], [6.595, 0.477, 9.994], [1.983, 5.554, 10.72]]}, "structure_after_r2SCAN": {"cell_angstrom": [10.5, 10.5, 29.0], "elements": "Si O O O O O Si O O O O O Si Si O Si O O O Si O O O Si O Si Si Si O O Si Si O Si Si Si O O O Si Si O Si O O Si O O O O O Si O Si O O O O Si O Si O Si O O O O O O O O O O O O O O O Hf Hf O O O O O Hf Hf Hf Hf O O O O O O O Hf O Hf Hf O Hf O Hf Hf O O O O O Hf O O O O O O Hf O O O Hf O O Hf Hf O Hf O O Hf O Hf Hf O Hf O O O O O O Hf Hf Na Sn Na O O O Sn O Na O O Na Na Na O", "tags": "110111110011111110000100100001110110001000001000001010101010001011100111111222121221212111212211212222212221112112122112121111122212212211122211111111111111111", "positions_angstrom": [[0.612, 1.636, 11.822], [9.612, 2.969, 15.159], [5.498, 1.942, 8.035], [5.628, 6.368, 10.749], [7.524, 0.769, 11.844], [3.573, 7.833, 10.186], [2.461, 6.714, 9.706], [10.852, 5.303, 15.842], [8.62, 5.064, 6.935], [3.021, 6.167, 8.241], [3.715, 0.371, 12.664], [6.849, 4.199, 11.397], [5.102, 7.908, 10.687], [7.693, 10.484, 13.189], [3.576, 7.592, 13.167], [6.19, 3.566, 12.754], [1.628, 7.453, 17.097], [2.45, 4.68, 6.032], [6.457, 4.384, 8.264], [3.416, 8.642, 6.496], [3.221, 0.674, 7.675], [8.043, 5.807, 9.611], [1.993, 8.897, 7.292], [6.089, 3.212, 7.212], [8.973, 4.0, 17.442], [8.752, 9.887, 7.557], [2.376, 6.126, 6.726], [6.188, 8.374, 8.047], [5.011, 3.895, 6.209], [3.977, 1.475, 10.145], [8.965, 2.381, 13.796], [3.654, 1.704, 11.782], [9.232, 0.253, 6.257], [7.118, 5.74, 10.985], [10.229, 3.917, 16.322], [0.744, 7.982, 7.818], [3.233, 3.182, 8.027], [9.786, 8.64, 7.729], [1.085, 7.591, 9.355], [7.53, 5.58, 8.051], [8.826, 3.444, 6.836], [0.48, 1.343, 7.875], [0.002, 1.269, 6.315], [3.533, 9.895, 5.465], [7.454, 3.014, 13.613], [3.462, 3.5, 6.428], [7.404, 2.807, 6.365], [4.726, 8.61, 7.429], [8.807, 0.345, 8.876], [3.287, 2.171, 5.521], [6.262, 7.49, 14.238], [3.953, 1.818, 8.576], [8.834, 6.744, 14.556], [2.821, 0.724, 6.068], [10.116, 2.7, 12.66], [9.991, 2.781, 5.908], [5.455, 8.843, 11.897], [9.069, 2.975, 8.378], [2.829, 7.503, 14.595], [6.768, 6.92, 7.629], [9.789, 1.638, 8.935], [0.836, 6.633, 6.888], [7.806, 7.447, 13.568], [7.237, 9.408, 7.383], [2.149, 2.367, 11.837], [10.504, 2.012, 10.308], [8.835, 0.806, 14.064], [3.229, 7.18, 5.815], [1.272, 0.677, 5.554], [4.878, 2.686, 12.281], [4.068, 4.251, 17.33], [6.092, 8.656, 9.596], [0.812, 3.156, 17.221], [9.335, 5.664, 19.661], [9.161, 2.419, 19.658], [10.513, 5.616, 23.247], [2.456, 5.622, 23.286], [8.024, 3.874, 21.478], [5.05, 3.857, 19.031], [1.308, 0.366, 22.867], [8.22, 8.93, 13.112], [10.55, 3.865, 21.29], [2.457, 9.115, 23.287], [7.733, 0.473, 16.59], [5.257, 5.628, 23.228], [0.782, 10.706, 19.196], [3.888, 9.12, 21.752], [10.806, 3.59, 19.199], [2.86, 5.773, 17.638], [7.278, 10.679, 19.007], [5.259, 2.127, 23.23], [1.344, 5.456, 18.942], [10.55, 7.368, 21.29], [5.298, 7.372, 21.27], [1.381, 2.059, 19.62], [9.783, 0.536, 17.961], [9.141, 5.623, 21.774], [5.442, 4.699, 13.657], [9.14, 2.123, 21.774], [1.308, 7.368, 22.869], [8.026, 7.375, 21.479], [6.548, 0.376, 22.862], [5.257, 9.125, 23.226], [3.092, 9.164, 17.578], [1.309, 3.867, 22.869], [2.77, 0.368, 21.469], [5.297, 3.871, 21.274], [4.422, 9.129, 19.522], [7.836, 6.541, 12.173], [3.95, 5.692, 19.548], [6.55, 3.874, 22.862], [1.752, 8.826, 19.309], [9.683, 9.086, 16.033], [7.697, 5.625, 23.291], [4.195, 2.135, 19.664], [2.772, 3.871, 21.472], [10.513, 9.124, 23.246], [8.5, 9.374, 17.636], [3.457, 6.125, 15.325], [2.459, 2.117, 23.286], [6.282, 10.412, 14.074], [6.55, 7.375, 22.859], [6.258, 2.493, 18.169], [6.817, 5.379, 16.453], [5.42, 7.278, 19.189], [8.01, 5.804, 18.061], [1.84, 10.619, 17.463], [3.889, 2.12, 21.755], [7.7, 2.127, 23.296], [8.022, 0.377, 21.48], [8.144, 1.808, 17.992], [7.697, 9.126, 23.292], [3.888, 5.622, 21.754], [5.348, 0.532, 19.09], [2.769, 7.37, 21.467], [9.14, 9.126, 21.773], [9.589, 8.998, 19.489], [1.258, 7.507, 14.28], [7.096, 7.792, 18.211], [5.296, 0.373, 21.273], [10.517, 2.117, 23.243], [10.548, 0.364, 21.287], [10.835, 7.317, 19.176], [4.67, 9.391, 13.593], [3.575, 5.347, 12.393], [5.476, 5.914, 15.23], [10.718, 0.567, 15.799], [0.647, 0.149, 12.206], [9.504, 7.12, 17.587], [4.268, 7.27, 17.552], [10.401, 7.274, 15.73], [4.626, 10.478, 17.35], [0.945, 8.542, 12.21], [3.433, 8.858, 15.327], [6.46, 5.419, 19.24], [5.772, 1.254, 15.874], [0.267, 4.443, 11.034], [6.558, 0.437, 10.039], [2.11, 5.632, 10.78]]}, "run_times": ["melt and quench of 2 cells with the learned potential PET-MAD, 64 runs (159 atoms): 3,221 to 5,228 s each on 4 vCPUs (AMD EPYC, Intel Xeon).", "r²SCAN relaxation, 124 runs (159 atoms): 97 to 925 s each on 16 vCPUs (AMD EPYC, Intel Xeon).", "HSE06 single point, 4 runs (159 atoms): 355 to 766 s each on 16 vCPUs (AMD EPYC, Intel Xeon)."]}